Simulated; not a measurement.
{"formula": "AgZn2BO4", "space_group": "I-42m", "property": "band gap under pressure", "method": {"name": "r²SCAN, from cells of slightly less and more volume with the shape and atoms relaxed, at 0 K", "program": "dft", "known_error": "In our tests of r²SCAN on nine mostly stiff crystals without moments, the gap's dE/d ln V was on average 1.0 eV from the measured one and its dE/dP 7 meV per GPa, though a soft crystal's error per GPa can be many times that."}, "notes": ["The remaining notes are on the crystal's structure and ground state.", "r²SCAN puts Cu's and Ag's filled d levels too high, so such a compound's gap is typically 0.8 to 1.5 eV too narrow, and can close."], "structure": {"cell": {"a": 4.756, "c": 7.341}, "sites": [["Ag", "2a", 0, 0, 0], ["Zn", "4d", 0, 0.5, 0.25], ["B", "2b", 0, 0, 0.5], ["O", "8i", 0.1784, 0.1784, 0.3807]], "relaxed_in": "r²SCAN", "starting_structure": "a calculated one from the Alexandria database"}, "values": {"gap_slope_with_pressure_meV_per_GPa": 20.7, "gap_slope_with_log_volume_eV": -3.28, "least_direct_gap_slope_with_log_volume_eV": -4.2, "hydrostatic_bulk_modulus_GPa": 158}, "ground_state": {"method": "r²SCAN", "program": "dft", "energy_above_hull_meV_per_atom": 45, "band_gap_eV": 0.95, "magnetic_order": "none"}, "notes_on_the_results": {"notes": ["With 2% less and more volume (steps of 0.02 in ln V), and the shape and atoms relaxed, the pressure changes by +3.28 and −3.05 GPa, which is a bulk modulus of 158 GPa. Each 1% of volume changes a by 0.14% and c by 0.72%.", "The r²SCAN gap changes by +66 meV when squeezed and by −65 meV when stretched, so dE/d ln V is −3.28 eV and dE/dP is 20.7 meV per GPa.", "The least direct gap changes by +86 meV when squeezed and by −83 meV when stretched, so its dE/d ln V is −4.20 eV and its dE/dP is 26.6 meV per GPa."]}, "run_times": {"this_property": ["r²SCAN relaxation in a fixed cell, 7 runs (8 atoms, 432 k-points): from 11 s (1 step) to 30 s (3 steps) on 4 vCPUs (AMD EPYC), summing to 2.2 min.", "r²SCAN single point with band energies, 3 runs (8 atoms): from 10 s (5×5×5 k-mesh, bands at 36 k-points) to 13 s (245 k-points, bands at 44 k-points) on 4 vCPUs (AMD EPYC), summing to 36 s.", "Together these used 11 vCPU-minutes."]}}